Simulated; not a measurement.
{"material": "amorphous SiO₂/largely crystalline HfO₂ with an oxide layer of Gd, at 10.9×10¹⁴ cations/cm²", "family": "thinner and thicker dipole layers between amorphous silica and largely crystalline hafnia", "design": {"dopant": "Gd", "codopant": null, "share": 50, "cations": 12}, "added_cations_1e14_per_cm2": {"Gd": 10.88}, "method": "Learned potentials made this structure. NEP89 quenched the two films, and PET-MAD relaxed them, and then, with every mass set to 25 u, melted the middle of the stack at 5000 K, held it at 3200 K for 4.5 ps, cooled it to 1400 K in 9 ps and then to 100 K, and relaxed it. r²SCAN in VASP at 420 eV (PAW, Γ point, dipole correction) then relaxed it for up to 12 steps, towards 0.12 eV/Å. Atoms tagged 0 stayed where the potentials put them, and those tagged 2 moved as one body. A threshold shift is the vacuum step of a blank, which is the same stack with a layer of HfO₂, less this stack's. The learned potential is poor for open 4f shells, so it melted Y in place of Gd, and only the DFT relaxation tells the two apart. There Gd is trivalent, with its 4f electrons held in the core, so their levels are left out of the gap. Our DFT code has no PAW file of Eu, Gd or Yb with 4f in the core, so VASP calculated these cells. The undoped ones are our DFT code's. The blank's layer has as many cations as this one. What HSE06 adds to the blank is taken from a blank with eight. No cell was tested for whether bonds still join the silica to the hafnia.", "check_against_measurements": {"summary": "At these doses this method failed its check, on La, Al and Y. With 4 cations their shifts from the blank were 0.165 V off (root mean square), where predicting no shift gives 0.166, and with 12 they were 0.37 V off, against 0.29. From the stack with no layer, which wasn't the check's zero, they were 0.05 and 0.20 V off. At both doses the three came out in the measured order, and differences between them were 0.04 and 0.31 V off, against 0.26 and 0.47 for predicting none. The measured values were interpolated or scaled from other doses. The other elements, and the gap, thickness and energy, are unchecked.", "properties": {}}, "limits": "There is no silicon channel, gate metal or fixed charge, and the layer was put at the interface by hand. The potentials have no explicit long-range electrostatics. PET-MAD's energies favour large dipoles more than r²SCAN's do, so it probably exaggerates differences between layers. The slab's free faces can set its gap. The melt's height is fixed by an assumed volume for each oxide, which the added thickness mostly repeats.", "zero_of_the_shifts": "The blank only adds HfO₂ to HfO₂, which should shift nothing, yet its vacuum step lies 0.41 ± 0.05 V from that of the stack with no layer, for an unknown cause. So the zero of these shifts is unsure by about that much, and those from the blank were mostly more negative than the measured ones.", "cells": 128, "threshold_shift_V": {"mean": -0.701, "standard_error": 0.078}, "added_thickness_angstrom": {"mean": 3.941, "standard_error": 0.022}, "slab_gap_r2SCAN_plus_HSE06_opening_eV": {"mean": 4.87, "standard_error": 0.059}, "energy_per_cation_from_crystalline_oxide_eV": {"mean": -0.099, "standard_error": 0.023}, "single_cells_shifts_V": [-1.02, 0.6, -1.13, -1.57, -0.52, -1.36, -0.3, -1.12, -1.74, -0.31, 0.26, -0.4, -1.43, -0.75, -0.6, -0.98, -0.89, -0.25, -0.84, 0.03, -0.15, -0.43, 0.44, -0.17, -0.6, -0.09, -0.22, -1.4, -2.19, -0.76, -1.68, 0.77, -2.29, -1.75, -0.45, -1.64, -1.44, -0.54, -1.31, -0.4, -1.27, -0.55, -1.45, -0.89, -1.23, 0.04, 0.07, -1.1, -1.33, -0.39, -0.59, -0.87, -2.6, -0.84, -0.93, -1.23, 0.9, -2.21, -0.0, 0.06, -1.48, -0.22, 0.07, -0.93, -1.78, -1.79, 0.03, -1.43, -0.69, -0.24, 0.65, 0.27, 0.1, -1.8, 0.25, -0.94, -1.65, -0.97, -1.2, -0.64, -0.32, -0.03, 0.99, 0.57, -1.58, -0.58, 0.47, -0.47, 0.21, -0.71, -2.71, -1.24, -0.27, -2.22, -1.57, 0.4, 0.13, -1.87, -1.74, -0.96, -0.35, -1.02, -0.68, -1.31, 1.35, -2.05, 0.39, -1.12, 0.18, -1.03, -0.53, -1.35, -0.62, -0.01, -1.76, -0.94, 1.37, -0.95, -1.33, 0.31, 1.64, -0.68, -1.22, 0.11, -0.17, -3.03, -1.09, 1.13], "report": "Means over 128 cells, each ± its standard error. Learned potentials melted, quenched and relaxed them, and r²SCAN relaxed their middles further.\nThreshold shift from the blank: −0.70 ± 0.08 V. Single cells scatter by 0.88 V, with quartiles of −1.32, −0.70 and −0.08 V.\nThat is a dipole of −0.17 ± 0.02 D for each added cation, counted positive where the hafnia's side is positive.\nFrom the stack with no layer, the shift would be −0.29 ± 0.08 V. At this dose that zero came nearer the measurements, on the three elements that were compared.\nFormal ionic charges on the same atoms, with no electronic screening, would give −1.25 ± 0.34 V from the blank.\nMeasured with Gd alone, in other stacks: about −0.35 V from a cap of unknown dose, though +0.11 V without the gate's silicon overlayer (Caraveo-Frescas et al., Applied Physics Letters, 2012).\nGd: effective coordination number 5.3, with Gd–O bonds of 2.29 Å. Of its oxygens, 43% also bind Si and 52% Hf. Its depths have a standard deviation of 2.3 Å.\nAgainst the stack with no layer, Si–O–Si bridges change by −3.8 ± 0.2 a cell, and oxygens on just one Si by +7.6 ± 0.4. Against the blank, whose HfO₂ itself opens about two bridges, they change by −1.4 ± 0.2 and +2.8 ± 0.4.\nThickness added to the stack with no layer: +3.94 ± 0.02 Å. The melt was held 4.16 Å taller, by an assumed 38.2 Å³ for each added cation with its oxygen, so this thickness mostly repeats an input.\nGap of the whole slab: 4.87 ± 0.06 eV, against 5.10 in the blank. It is r²SCAN's mean of 3.86 eV, plus the 1.01 eV that HSE06 adds in 4 of the cells.\nIn r²SCAN the highest filled state lies 92% on O, with 27% in the two unmelted outer layers. In r²SCAN the lowest empty state lies 52% on Hf, 23% on O, 18% on Gd, 6% on Si, with 57% in the two unmelted outer layers. A state's shares are of its weight inside VASP's PAW spheres, and another division would give other shares.\nEnergy to take in a cation from Gd₂O₃ (space group 206, relaxed in r²SCAN in VASP): −0.10 ± 0.02 eV. It includes what the fast quench leaves in the glass.\nThe learned potential is poor for open 4f shells, so it melted Y in place of Gd, and only the DFT relaxation tells the two apart. The undoped ones are our DFT code's.\nThe blank's layer has as many cations as this one. What HSE06 adds to the blank is taken from a blank with eight. No cell was tested for whether bonds still join the silica to the hafnia.\nr²SCAN's root mean square force on the melted atoms was 0.33 eV/Å before it relaxed them. The largest force left in a cell has a median of 0.19 eV/Å, and is at most 1.43.", "run_times": ["melt and quench of 2 cells with the learned potential PET-MAD, 64 runs (174 atoms): 2,160 to 6,438 s each on 4 vCPUs (AMD EPYC, Intel Xeon).", "r²SCAN relaxation in VASP, 128 runs (174 atoms): 1,332 to 7,507 s each on 16 vCPUs (AMD EPYC, Intel Xeon).", "HSE06 single point in VASP, 4 runs (174 atoms): 1,498 to 1,744 s each on 16 vCPUs (AMD EPYC)."]}